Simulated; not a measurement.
{"formula": "YCo2SnC", "space_group": "Cmcm", "property": "Mössbauer parameters", "of": {"nucleus": "119Sn"}, "method": {"name": "r²SCAN", "program": "dft", "known_error": "In our tests its isomer shifts missed 27 measured ones by 0.12 mm/s on average, and its splittings were typically a quarter off, and too large for tin(II)."}, "notes": ["The parameters are for atoms at rest. Velocities are for the γ ray of 23.87 keV. The splitting has the sign of eQVzz, for the excited level's tabulated quadrupole moment Q of −132 mb (Stone, IAEA, INDC(NDS)-0833, 2021).", "The isomer shift is against CaSnO₃ or SnO₂, from the density at the nucleus by a straight line that is fitted to the measured shifts of 27 sites. How well it ranks similar crystals hasn't been tested.", "Spin–orbit coupling is left out, which can move the gradients at and beside Sn. In our tests it moved some heavy elements' by next to nothing, and Bi's in Bi₂Se₃ by over half.", "The remaining notes are on the crystal's structure and ground state.", "r²SCAN puts the magnetic metals Cr, Fe and Co too low in energy beside many of their compounds, so one that has been made can seem unstable, most of all where that element is among its competing phases."], "structure": {"cell": {"a": 3.892, "b": 11.185, "c": 7}, "sites": [["Y", "4c", 0, 0.4537, 0.25], ["Co", "8f", 0, 0.149, 0.0573], ["Sn", "4c", 0, 0.7315, 0.25], ["C", "4a", 0, 0, 0]], "relaxed_in": "r²SCAN", "starting_structure": "a calculated one, made by putting other elements into a structure from the Materials Project or the Crystallography Open Database and relaxing it with the learned potential PET-OMat"}, "values": {"sites": {"Sn": {"isomer_shift_mm_per_s": 1.6, "quadrupole_splitting_mm_per_s": -0.67, "Vzz_1e21_V_per_m2": 8.0, "asymmetry": 0.2, "Vzz_axis": "along b"}}}, "ground_state": {"method": "r²SCAN", "program": "dft", "energy_above_hull_meV_per_atom": 91, "magnetic_order": "none"}, "notes_on_the_results": {"notes": ["By Löwdin's projections, Sn's valence shell holds 1.38 s and 3.14 p electrons, of which the p orbital along the axis of Vzz holds 0.99 electrons, and the two across it 1.08 each on average. These counts move charge from anions to cations, so they compare only between sites with like neighbours, and to about 0.03 electron. In our tests an imbalance of under 0.2 electron followed the gradient poorly. In a few test crystals an s electron was worth about +3.6 mm/s of shift, and a p electron −0.4."]}, "run_times": {"this_property": ["r²SCAN single point with electric field gradients, 2 runs (10 atoms): 18 s (2,700 k-points) and 18 s (1,344 k-points) on 16 vCPUs.", "r²SCAN single point (10 atoms, 540 k-points): 44 s on 4 vCPUs (Intel Xeon).", "Together these used 13 vCPU-minutes."]}}